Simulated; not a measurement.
{"formula": "C14H21NO4", "space_group": "P-1", "property": "electric field gradients and quadrupole couplings", "method": {"name": "r²SCAN+rVV10", "program": "dft", "known_error": "In our tests on 74 crystals, 83 quadrupole couplings of various elements lay typically 10% from the measured ones, and within 25% four times in five, though small ones can be far off."}, "notes": ["The gradients are for atoms at rest. Vzz is the tensor's principal value of largest size. A coupling is the size of eQVzz/h, for the isotope's tabulated quadrupole moment Q (Stone, IAEA, INDC(NDS)-0833, 2021). A site's number counts its element's sites in the structure's order.", "Our tests had no ²H, and no ¹⁴N in a molecule. Where water or a CH₃, NH₃ or NH₄ group turns, a measured coupling is an average, and can be far smaller.", "The remaining notes are on the crystal's structure and ground state.", "In a crystal of molecules, the gap in r²SCAN+rVV10 was typically 35 to 45% narrower than by G₀W₀ in our tests."], "caution": "Some of these results are doubtful; see the notes after them.", "values": {"sites": {"C1": {"Vzz_1e21_V_per_m2": 4.57, "asymmetry": 0.05}, "C2": {"Vzz_1e21_V_per_m2": 3.04, "asymmetry": 0.28}, "C3": {"Vzz_1e21_V_per_m2": 2.51, "asymmetry": 0.91}, "C4": {"Vzz_1e21_V_per_m2": -3.0, "asymmetry": 0.47}, "C5": {"Vzz_1e21_V_per_m2": 1.5, "asymmetry": 0.68}, "C6": {"Vzz_1e21_V_per_m2": 4.81, "asymmetry": 0.05}, "C7": {"Vzz_1e21_V_per_m2": 1.9, "asymmetry": 0.39}, "C8": {"Vzz_1e21_V_per_m2": -3.28, "asymmetry": 0.18}, "C9": {"Vzz_1e21_V_per_m2": -1.89, "asymmetry": 0.18}, "C10": {"Vzz_1e21_V_per_m2": 1.06, "asymmetry": 0.1}, "C11": {"Vzz_1e21_V_per_m2": 4.69, "asymmetry": 0.11}, "C12": {"Vzz_1e21_V_per_m2": 0.91, "asymmetry": 0.13}, "C13": {"Vzz_1e21_V_per_m2": 3.4, "asymmetry": 0.07}, "C14": {"Vzz_1e21_V_per_m2": 0.69, "asymmetry": 0.17}, "H1": {"Vzz_1e21_V_per_m2": 2.72, "asymmetry": 0.08, "isotope": "2H", "quadrupole_coupling_size_MHz": 0.188, "highest_NQR_line_MHz": 0.145}, "H2": {"Vzz_1e21_V_per_m2": 2.88, "asymmetry": 0.03, "isotope": "2H", "quadrupole_coupling_size_MHz": 0.199, "highest_NQR_line_MHz": 0.151}, "H3": {"Vzz_1e21_V_per_m2": 2.78, "asymmetry": 0.1, "isotope": "2H", "quadrupole_coupling_size_MHz": 0.192, "highest_NQR_line_MHz": 0.149}, "H4": {"Vzz_1e21_V_per_m2": 2.69, "asymmetry": 0.07, "isotope": "2H", "quadrupole_coupling_size_MHz": 0.186, "highest_NQR_line_MHz": 0.143}, "H5": {"Vzz_1e21_V_per_m2": 2.68, "asymmetry": 0.09, "isotope": "2H", "quadrupole_coupling_size_MHz": 0.185, "highest_NQR_line_MHz": 0.143}, "H6": {"Vzz_1e21_V_per_m2": 2.72, "asymmetry": 0.1, "isotope": "2H", "quadrupole_coupling_size_MHz": 0.188, "highest_NQR_line_MHz": 0.146}, "H7": {"Vzz_1e21_V_per_m2": 2.76, "asymmetry": 0.09, "isotope": "2H", "quadrupole_coupling_size_MHz": 0.191, "highest_NQR_line_MHz": 0.147}, "H8": {"Vzz_1e21_V_per_m2": 2.85, "asymmetry": 0.1, "isotope": "2H", "quadrupole_coupling_size_MHz": 0.197, "highest_NQR_line_MHz": 0.153}, "H9": {"Vzz_1e21_V_per_m2": 2.94, "asymmetry": 0.12, "isotope": "2H", "quadrupole_coupling_size_MHz": 0.203, "highest_NQR_line_MHz": 0.158}, "H10": {"Vzz_1e21_V_per_m2": 2.76, "asymmetry": 0.04, "isotope": "2H", "quadrupole_coupling_size_MHz": 0.19, "highest_NQR_line_MHz": 0.145}, "H11": {"Vzz_1e21_V_per_m2": 2.83, "asymmetry": 0.03, "isotope": "2H", "quadrupole_coupling_size_MHz": 0.196, "highest_NQR_line_MHz": 0.148}, "H12": {"Vzz_1e21_V_per_m2": 2.56, "asymmetry": 0.1, "isotope": "2H", "quadrupole_coupling_size_MHz": 0.177, "highest_NQR_line_MHz": 0.137}, "H13": {"Vzz_1e21_V_per_m2": 2.82, "asymmetry": 0.02, "isotope": "2H", "quadrupole_coupling_size_MHz": 0.195, "highest_NQR_line_MHz": 0.147}, "H14": {"Vzz_1e21_V_per_m2": 2.73, "asymmetry": 0.03, "isotope": "2H", "quadrupole_coupling_size_MHz": 0.189, "highest_NQR_line_MHz": 0.143}, "H15": {"Vzz_1e21_V_per_m2": 2.75, "asymmetry": 0.02, "isotope": "2H", "quadrupole_coupling_size_MHz": 0.19, "highest_NQR_line_MHz": 0.144}, "H16": {"Vzz_1e21_V_per_m2": 2.81, "asymmetry": 0.03, "isotope": "2H", "quadrupole_coupling_size_MHz": 0.194, "highest_NQR_line_MHz": 0.147}, "H17": {"Vzz_1e21_V_per_m2": 2.85, "asymmetry": 0.03, "isotope": "2H", "quadrupole_coupling_size_MHz": 0.197, "highest_NQR_line_MHz": 0.149}, "H18": {"Vzz_1e21_V_per_m2": 2.73, "asymmetry": 0.09, "isotope": "2H", "quadrupole_coupling_size_MHz": 0.189, "highest_NQR_line_MHz": 0.146}, "H19": {"Vzz_1e21_V_per_m2": 2.8, "asymmetry": 0.02, "isotope": "2H", "quadrupole_coupling_size_MHz": 0.193, "highest_NQR_line_MHz": 0.146}, "H20": {"Vzz_1e21_V_per_m2": 2.76, "asymmetry": 0.04, "isotope": "2H", "quadrupole_coupling_size_MHz": 0.191, "highest_NQR_line_MHz": 0.145}, "H21": {"Vzz_1e21_V_per_m2": 2.81, "asymmetry": 0.09, "isotope": "2H", "quadrupole_coupling_size_MHz": 0.194, "highest_NQR_line_MHz": 0.15}, "O1": {"Vzz_1e21_V_per_m2": -20.2, "asymmetry": 0.84, "isotope": "17O", "quadrupole_coupling_size_MHz": 12.5, "highest_NQR_line_MHz": 3.4}, "O2": {"Vzz_1e21_V_per_m2": -19.0, "asymmetry": 0.93, "isotope": "17O", "quadrupole_coupling_size_MHz": 11.8, "highest_NQR_line_MHz": 3.15}, "O3": {"Vzz_1e21_V_per_m2": 23.6, "asymmetry": 0.64, "isotope": "17O", "quadrupole_coupling_size_MHz": 14.6, "highest_NQR_line_MHz": 4.1}, "O4": {"Vzz_1e21_V_per_m2": 17.2, "asymmetry": 0.64, "isotope": "17O", "quadrupole_coupling_size_MHz": 10.7, "highest_NQR_line_MHz": 2.99}, "N": {"Vzz_1e21_V_per_m2": 3.66, "asymmetry": 0.35, "Vzz_axis": "towards a neighbouring O", "isotope": "14N", "quadrupole_coupling_size_MHz": 1.81, "highest_NQR_line_MHz": 1.52}}}, "structure": {"cell": {"a": 8.382, "b": 9.29, "c": 9.518, "alpha": 74.2, "beta": 69.21, "gamma": 83.54}, "sites": [["C", "2i", 0.018, 0.4174, 0.3338], ["C", "2i", 0.0162, 0.9409, 0.3182], ["C", "2i", 0.0775, 0.6702, 0.234], ["C", "2i", 0.0565, 0.2367, 0.792], ["C", "2i", 0.0892, 0.0972, 0.7524], ["C", "2i", 0.0953, 0.2994, 1.0026], ["C", "2i", 0.1523, 0.85, 0.3413], ["C", "2i", 0.1859, 0.7151, 0.2973], ["C", "2i", 0.2276, 0.0078, 0.7887], ["C", "2i", 0.4118, 0.6408, 0.8455], ["C", "2i", 0.4334, 0.6661, 0.3685], ["C", "2i", 0.4042, 0.1645, 0.3753], ["C", "2i", 0.4498, 0.8071, 0.7803], ["C", "2i", 0.4922, 0.8669, 0.8964], ["H", "2i", -0.0265, 0.3601, 0.0232], ["H", "2i", 0.011, 0.9562, 0.645], ["H", "2i", 0.0293, 0.3156, 0.2951], ["H", "2i", 0.0779, 0.4011, 0.4221], ["H", "2i", 0.0785, 0.1882, 0.0828], ["H", "2i", 0.1173, 0.5542, 0.6186], ["H", "2i", 0.1866, 0.3626, 0.0184], ["H", "2i", 0.2278, 0.8819, 0.3992], ["H", "2i", 0.2856, 0.0453, 0.8565], ["H", "2i", 0.3219, 0.618, 0.9642], ["H", "2i", 0.2862, 0.2123, 0.3568], ["H", "2i", 0.372, 0.6823, 0.4855], ["H", "2i", 0.3585, 0.6016, 0.7737], ["H", "2i", 0.386, 0.0449, 0.4294], ["H", "2i", 0.3837, 0.859, 1.0039], ["H", "2i", 0.4039, 0.2021, 0.075], ["H", "2i", 0.4285, 0.2169, 0.4551], ["H", "2i", 0.4928, 0.7703, 0.2899], ["H", "2i", 0.4636, 0.0181, 0.1506], ["H", "2i", 0.5303, 0.5787, 0.8456], ["H", "2i", 0.5314, 0.5787, 0.366], ["O", "2i", 0.1015, 0.5334, 0.2005], ["O", "2i", 0.1662, 0.2856, 0.8454], ["O", "2i", 0.2411, 0.8288, 0.6606], ["O", "2i", 0.3141, 0.6184, 0.315], ["N", "2i", 0.2935, 0.8857, 0.7448]], "relaxed_in": "r²SCAN+rVV10", "starting_structure": "a measured one from the Crystallography Open Database"}, "ground_state": {"method": "r²SCAN+rVV10", "program": "dft", "energy_above_hull_meV_per_atom": 236, "magnetic_order": "none"}, "notes_on_the_results": {"notes": ["By Löwdin's projections, N's p orbital along the axis of Vzz holds 1.02 electrons, and the two across it 1.26 each on average. These counts move charge from anions to cations, so they compare only between sites with like neighbours, and to about 0.03 electron. In our tests such counts followed large changes of a gradient, but not always those of about 10%.", "Where the asymmetry is near 1, Vzz's sign and axis say little.", "The remaining notes are on the crystal's structure and ground state.", "Its volume ends 9% smaller than in the measured structure from which it began. The calculation leaves out thermal and zero-point expansion."]}, "run_times": {"this_property": ["r²SCAN+rVV10 single point with electric field gradients (80 atoms, 64 k-points): 22 s on 16 vCPUs (AMD EPYC).", "r²SCAN+rVV10 single point (80 atoms, 64 k-points): 79 s on 16 vCPUs (Intel Xeon).", "Together these used 27 vCPU-minutes."]}}